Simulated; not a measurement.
{"formula": "Rb3In(IO3)6", "space_group": "P-1", "property": "infrared spectrum", "method": {"name": "r²SCAN, from the harmonic vibrations at Γ and the Born charges", "program": "dft", "known_error": "In our tests of r²SCAN on 200 measured infrared and Raman lines of 41 crystals, half of the frequencies were within 1.6% and nine in ten within 7%, soft ones worst, but no intensity was compared with a measurement."}, "notes": ["By symmetry, the optical modes are 39Ag, seen in Raman spectra alone; and 42Au, seen in infrared spectra alone.", "Only a few kinds of bond are examined in naming a mode's motion, so it may also stretch others.", "The lines are at their harmonic, transverse frequencies. Stability away from Γ wasn't calculated. Intensities are areas, averaged over directions and for a mole of the formula as it's written. A relative one has the largest as 100, and is null where symmetry forbids the line. Only the main shares of the kinetic energy are given.", "The values leave out spin–orbit coupling.", "The remaining notes are on the crystal's structure and ground state.", "The gap in r²SCAN is typically 20 to 30% too narrow, by our tests."], "values": {"infrared_active_lines": 42, "strongest_line_cm-1": 676, "its_intensity_km_per_mol": 2558, "total_intensity_km_per_mol": 14887, "highest_polar_longitudinal_frequency_cm-1": 829, "lines": [{"frequency_cm-1": 46, "symmetry": "Au", "relative_intensity": 0, "raman_active": false, "kinetic_energy": "Rb 86%"}, {"frequency_cm-1": 48, "symmetry": "Ag", "relative_intensity": null, "raman_active": true, "kinetic_energy": "I 56%, Rb 24%, O 20%", "motion": "shifts IO₃ groups"}, {"frequency_cm-1": 61, "symmetry": "Au", "relative_intensity": 0, "raman_active": false, "kinetic_energy": "I 40%, Rb 32%, O 23%"}, {"frequency_cm-1": 62, "symmetry": "Ag", "relative_intensity": null, "raman_active": true, "kinetic_energy": "Rb 40%, I 38%, O 21%"}, {"frequency_cm-1": 63, "symmetry": "Au", "relative_intensity": 0, "raman_active": false, "kinetic_energy": "Rb 43%, I 33%, O 19%"}, {"frequency_cm-1": 68, "symmetry": "Au", "relative_intensity": 1, "raman_active": false, "kinetic_energy": "Rb 52%, I 22%"}, {"frequency_cm-1": 69, "symmetry": "Ag", "relative_intensity": null, "raman_active": true, "kinetic_energy": "I 48%, Rb 31%, O 21%", "motion": "shifts IO₃ groups"}, {"frequency_cm-1": 74, "symmetry": "Au", "relative_intensity": 0, "raman_active": false, "kinetic_energy": "I 32%, O 30%, Rb 30%"}, {"frequency_cm-1": 79, "symmetry": "Au", "relative_intensity": 0, "raman_active": false, "kinetic_energy": "Rb 48%, I 33%, O 17%"}, {"frequency_cm-1": 83, "symmetry": "Ag", "relative_intensity": null, "raman_active": true, "kinetic_energy": "Rb 56%, I 28%, O 16%"}, {"frequency_cm-1": 84, "symmetry": "Au", "relative_intensity": 2, "raman_active": false, "kinetic_energy": "I 37%, O 26%, Rb 26%"}, {"frequency_cm-1": 87, "symmetry": "Ag", "relative_intensity": null, "raman_active": true, "kinetic_energy": "Rb 50%, I 32%, O 18%"}, {"frequency_cm-1": 91, "symmetry": "Au", "relative_intensity": 0, "raman_active": false, "kinetic_energy": "Rb 39%, I 35%, O 20%"}, {"frequency_cm-1": 93, "symmetry": "Ag", "relative_intensity": null, "raman_active": true, "kinetic_energy": "I 42%, Rb 39%, O 19%"}, {"frequency_cm-1": 95, "symmetry": "Au", "relative_intensity": 2, "raman_active": false, "kinetic_energy": "Rb 65%, I 21%"}, {"frequency_cm-1": 95, "symmetry": "Ag", "relative_intensity": null, "raman_active": true, "kinetic_energy": "I 62%, O 30%", "motion": "shifts IO₃ groups"}, {"frequency_cm-1": 97, "symmetry": "Ag", "relative_intensity": null, "raman_active": true, "kinetic_energy": "I 67%, O 28%", "motion": "shifts IO₃ groups"}, {"frequency_cm-1": 102, "symmetry": "Ag", "relative_intensity": null, "raman_active": true, "kinetic_energy": "I 35%, Rb 33%, O 33%"}, {"frequency_cm-1": 102, "symmetry": "Au", "relative_intensity": 4, "raman_active": false, "kinetic_energy": "I 42%, In 20%, O 19%"}, {"frequency_cm-1": 109, "symmetry": "Au", "relative_intensity": 5, "raman_active": false, "kinetic_energy": "I 39%, O 26%, Rb 17%"}, {"frequency_cm-1": 118, "symmetry": "Au", "relative_intensity": 9, "raman_active": false, "kinetic_energy": "O 39%, I 25%, In 19%"}, {"frequency_cm-1": 118, "symmetry": "Ag", "relative_intensity": null, "raman_active": true, "kinetic_energy": "O 58%, I 42%"}, {"frequency_cm-1": 118, "symmetry": "Ag", "relative_intensity": null, "raman_active": true, "kinetic_energy": "O 49%, I 48%", "motion": "shifts IO₃ groups"}, {"frequency_cm-1": 128, "symmetry": "Au", "relative_intensity": 0, "raman_active": false, "kinetic_energy": "O 57%, I 31%"}, {"frequency_cm-1": 137, "symmetry": "Ag", "relative_intensity": null, "raman_active": true, "kinetic_energy": "O 65%, I 30%"}, {"frequency_cm-1": 140, "symmetry": "Ag", "relative_intensity": null, "raman_active": true, "kinetic_energy": "I 53%, O 43%", "motion": "shifts IO₃ groups"}, {"frequency_cm-1": 142, "symmetry": "Au", "relative_intensity": 0, "raman_active": false, "kinetic_energy": "O 60%, Rb 24%"}, {"frequency_cm-1": 143, "symmetry": "Au", "relative_intensity": 0, "raman_active": false, "kinetic_energy": "O 78%", "motion": "turns IO₃ groups"}, {"frequency_cm-1": 150, "symmetry": "Ag", "relative_intensity": null, "raman_active": true, "kinetic_energy": "O 73%, I 26%", "motion": "turns IO₃ groups"}, {"frequency_cm-1": 152, "symmetry": "Au", "relative_intensity": 0, "raman_active": false, "kinetic_energy": "O 67%, Rb 18%", "motion": "turns IO₃ groups"}, {"frequency_cm-1": 158, "symmetry": "Au", "relative_intensity": 0, "raman_active": false, "kinetic_energy": "O 75%", "motion": "turns IO₃ groups"}, {"frequency_cm-1": 168, "symmetry": "Au", "relative_intensity": 0, "raman_active": false, "kinetic_energy": "O 42%, In 30%, I 27%"}, {"frequency_cm-1": 168, "symmetry": "Ag", "relative_intensity": null, "raman_active": true, "kinetic_energy": "O 94%", "motion": "turns IO₃ groups"}, {"frequency_cm-1": 171, "symmetry": "Au", "relative_intensity": 3, "raman_active": false, "kinetic_energy": "O 58%, I 22%, In 19%", "motion": "turns IO₃ groups"}, {"frequency_cm-1": 173, "symmetry": "Ag", "relative_intensity": null, "raman_active": true, "kinetic_energy": "O 90%", "motion": "turns IO₃ groups"}, {"frequency_cm-1": 183, "symmetry": "Ag", "relative_intensity": null, "raman_active": true, "kinetic_energy": "O 75%, I 24%", "motion": "turns IO₃ groups"}, {"frequency_cm-1": 189, "symmetry": "Au", "relative_intensity": 8, "raman_active": false, "kinetic_energy": "O 72%", "motion": "turns IO₃ groups"}, {"frequency_cm-1": 205, "symmetry": "Ag", "relative_intensity": null, "raman_active": true, "kinetic_energy": "O 66%, I 34%", "motion": "turns IO₃ groups"}, {"frequency_cm-1": 219, "symmetry": "Au", "relative_intensity": 4, "raman_active": false, "kinetic_energy": "O 65%, I 23%", "motion": "turns IO₃ groups"}, {"frequency_cm-1": 237, "symmetry": "Au", "relative_intensity": 21, "raman_active": false, "kinetic_energy": "O 79%, In 19%", "motion": "turns IO₃ groups"}, {"frequency_cm-1": 246, "symmetry": "Ag", "relative_intensity": null, "raman_active": true, "kinetic_energy": "O 81%, I 18%", "motion": "turns IO₃ groups"}, {"frequency_cm-1": 250, "symmetry": "Ag", "relative_intensity": null, "raman_active": true, "kinetic_energy": "O 83%, I 17%", "motion": "turns IO₃ groups"}, {"frequency_cm-1": 255, "symmetry": "Au", "relative_intensity": 5, "raman_active": false, "kinetic_energy": "O 65%, I 19%, In 16%", "motion": "turns IO₃ groups"}, {"frequency_cm-1": 260, "symmetry": "Ag", "relative_intensity": null, "raman_active": true, "kinetic_energy": "O 76%, I 23%", "motion": "turns IO₃ groups"}, {"frequency_cm-1": 273, "symmetry": "Au", "relative_intensity": 5, "raman_active": false, "kinetic_energy": "O 60%, I 23%, In 17%", "motion": "turns IO₃ groups"}, {"frequency_cm-1": 280, "symmetry": "Ag", "relative_intensity": null, "raman_active": true, "kinetic_energy": "O 96%", "motion": "bends IO₃ groups"}, {"frequency_cm-1": 297, "symmetry": "Au", "relative_intensity": 4, "raman_active": false, "kinetic_energy": "O 92%", "motion": "bends IO₃ groups"}, {"frequency_cm-1": 305, "symmetry": "Au", "relative_intensity": 20, "raman_active": false, "kinetic_energy": "O 91%", "motion": "bends IO₃ groups"}, {"frequency_cm-1": 311, "symmetry": "Au", "relative_intensity": 10, "raman_active": false, "kinetic_energy": "O 93%", "motion": "bends IO₃ groups"}, {"frequency_cm-1": 313, "symmetry": "Ag", "relative_intensity": null, "raman_active": true, "kinetic_energy": "O 95%", "motion": "bends IO₃ groups"}, {"frequency_cm-1": 318, "symmetry": "Ag", "relative_intensity": null, "raman_active": true, "kinetic_energy": "O 92%", "motion": "bends IO₃ groups"}, {"frequency_cm-1": 326, "symmetry": "Ag", "relative_intensity": null, "raman_active": true, "kinetic_energy": "O 95%", "motion": "bends IO₃ groups"}, {"frequency_cm-1": 326, "symmetry": "Au", "relative_intensity": 7, "raman_active": false, "kinetic_energy": "O 93%", "motion": "bends IO₃ groups"}, {"frequency_cm-1": 334, "symmetry": "Au", "relative_intensity": 8, "raman_active": false, "kinetic_energy": "O 93%", "motion": "bends IO₃ groups"}, {"frequency_cm-1": 336, "symmetry": "Ag", "relative_intensity": null, "raman_active": true, "kinetic_energy": "O 93%", "motion": "bends IO₃ groups"}, {"frequency_cm-1": 343, "symmetry": "Au", "relative_intensity": 8, "raman_active": false, "kinetic_energy": "O 91%", "motion": "bends IO₃ groups"}, {"frequency_cm-1": 346, "symmetry": "Ag", "relative_intensity": null, "raman_active": true, "kinetic_energy": "O 86%", "motion": "bends IO₃ groups"}, {"frequency_cm-1": 370, "symmetry": "Au", "relative_intensity": 35, "raman_active": false, "kinetic_energy": "O 85%", "motion": "bends IO₃ groups"}, {"frequency_cm-1": 380, "symmetry": "Ag", "relative_intensity": null, "raman_active": true, "kinetic_energy": "O 93%", "motion": "bends IO₃ groups"}, {"frequency_cm-1": 382, "symmetry": "Au", "relative_intensity": 7, "raman_active": false, "kinetic_energy": "O 89%", "motion": "bends IO₃ groups"}, {"frequency_cm-1": 391, "symmetry": "Ag", "relative_intensity": null, "raman_active": true, "kinetic_energy": "O 92%", "motion": "bends IO₃ groups"}, {"frequency_cm-1": 403, "symmetry": "Au", "relative_intensity": 13, "raman_active": false, "kinetic_energy": "O 77%, I 18%", "motion": "bends IO₃ groups"}, {"frequency_cm-1": 427, "symmetry": "Ag", "relative_intensity": null, "raman_active": true, "kinetic_energy": "O 93%", "motion": "bends IO₃ groups"}, {"frequency_cm-1": 649, "symmetry": "Ag", "relative_intensity": null, "raman_active": true, "kinetic_energy": "O 90%", "motion": "stretches I–O antisymmetrically"}, {"frequency_cm-1": 676, "symmetry": "Au", "relative_intensity": 100, "raman_active": false, "kinetic_energy": "O 90%", "motion": "stretches I–O antisymmetrically"}, {"frequency_cm-1": 676, "symmetry": "Ag", "relative_intensity": null, "raman_active": true, "kinetic_energy": "O 90%", "motion": "stretches I–O antisymmetrically"}, {"frequency_cm-1": 697, "symmetry": "Au", "relative_intensity": 70, "raman_active": false, "kinetic_energy": "O 90%", "motion": "stretches I–O antisymmetrically"}, {"frequency_cm-1": 702, "symmetry": "Ag", "relative_intensity": null, "raman_active": true, "kinetic_energy": "O 90%", "motion": "stretches I–O"}, {"frequency_cm-1": 716, "symmetry": "Au", "relative_intensity": 35, "raman_active": false, "kinetic_energy": "O 89%", "motion": "stretches I–O antisymmetrically"}, {"frequency_cm-1": 739, "symmetry": "Au", "relative_intensity": 73, "raman_active": false, "kinetic_energy": "O 89%", "motion": "stretches I–O"}, {"frequency_cm-1": 743, "symmetry": "Ag", "relative_intensity": null, "raman_active": true, "kinetic_energy": "O 89%", "motion": "stretches I–O"}, {"frequency_cm-1": 754, "symmetry": "Au", "relative_intensity": 43, "raman_active": false, "kinetic_energy": "O 90%", "motion": "stretches I–O antisymmetrically"}, {"frequency_cm-1": 767, "symmetry": "Au", "relative_intensity": 35, "raman_active": false, "kinetic_energy": "O 90%", "motion": "stretches I–O"}, {"frequency_cm-1": 768, "symmetry": "Ag", "relative_intensity": null, "raman_active": true, "kinetic_energy": "O 87%", "motion": "stretches I–O antisymmetrically"}, {"frequency_cm-1": 777, "symmetry": "Au", "relative_intensity": 19, "raman_active": false, "kinetic_energy": "O 89%", "motion": "stretches I–O"}, {"frequency_cm-1": 785, "symmetry": "Ag", "relative_intensity": null, "raman_active": true, "kinetic_energy": "O 90%", "motion": "stretches I–O"}, {"frequency_cm-1": 792, "symmetry": "Ag", "relative_intensity": null, "raman_active": true, "kinetic_energy": "O 91%", "motion": "stretches I–O"}, {"frequency_cm-1": 804, "symmetry": "Au", "relative_intensity": 4, "raman_active": false, "kinetic_energy": "O 91%", "motion": "stretches I–O"}, {"frequency_cm-1": 809, "symmetry": "Ag", "relative_intensity": null, "raman_active": true, "kinetic_energy": "O 91%", "motion": "stretches I–O"}, {"frequency_cm-1": 809, "symmetry": "Au", "relative_intensity": 15, "raman_active": false, "kinetic_energy": "O 91%", "motion": "stretches I–O"}, {"frequency_cm-1": 827, "symmetry": "Ag", "relative_intensity": null, "raman_active": true, "kinetic_energy": "O 90%", "motion": "stretches I–O"}]}, "structure": {"cell": {"a": 7.091, "b": 7.096, "c": 10.756, "alpha": 88.06, "beta": 71.72, "gamma": 72.76}, "sites": [["Rb", "1a", 0, 0, 0], ["Rb", "2i", 0.1657, 0.0216, 0.6031], ["In", "1e", 0.5, 0.5, 0], ["I", "2i", 0.032, 0.5247, 0.8105], ["I", "2i", 0.4102, 0.4499, 0.3633], ["I", "2i", 0.4413, 0.9627, 0.1901], ["O", "2i", 0.0408, 0.5515, 0.3214], ["O", "2i", 0.0758, 0.2093, 0.1847], ["O", "2i", 0.1686, 0.5401, 0.0504], ["O", "2i", 0.2923, 0.1505, 0.8134], ["O", "2i", 0.3048, 0.8471, 0.3265], ["O", "2i", 0.3389, 0.5668, 0.6151], ["O", "2i", 0.4062, 0.2007, 0.3987], ["O", "2i", 0.4283, 0.8163, 0.0548], ["O", "2i", 0.4732, 0.6026, 0.8157]], "relaxed_in": "r²SCAN", "starting_structure": "a calculated one from the Materials Project"}, "ground_state": {"method": "r²SCAN", "program": "dft", "energy_above_hull_meV_per_atom": 0, "magnetic_order": "none"}, "notes_on_the_results": {"notes": ["The Born charges, as means over directions and each element's atoms, are 1.33 for Rb, 3.84 for In, 3.78 for I and −1.70 for O. A line's dipole needn't follow from the mean Born charges, since their principal values run from 1.10 to 1.60 for Rb, from 2.76 to 5.35 for I and from −3.14 to −0.78 for O."]}, "run_times": {"this_property": ["r²SCAN DFPT Γ-point phonons, permittivity and Born charges with their ground state (28 atoms, 24 k-points, further k-points of its own for the field's response): 1.7 min on 16 vCPUs (Intel Xeon)."]}}